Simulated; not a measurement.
{"material": "amorphous Al₀.₅Ti₀.₅O₁.₅N₀.₁₇ on GaN", "family": "amorphous insulators on GaN and silicon carbide", "design": {"channel": "GaN", "host": "Al", "guest": "Ti", "share": 0.5, "nitrogen": 0.1}, "what": "one cell of amorphous Al₀.₅Ti₀.₅O₁.₅N₀.₁₇", "formula": "Al21Ti21N7O63", "method": "Quenched from the melt with the learned potential PET-MAD, which also gave the vibrations, and relaxed with its cell in r²SCAN (our DFT code). The gap with vibrations is from one snapshot, so its difference from the gap at rest is noisy. A gap is at Γ. It passes over one filled level for every 20 anions, and up to as many empty ones that are spread over fewer than ten atoms. The optical permittivity is from r²SCAN in VASP.", "check_against_measurements": {"summary": "Barriers for holes were compared with 18 photoemission values from three groups, mostly of simple oxides on GaN. A change of insulator within one group's values was 0.63 eV off, against 1.03 eV for predicting no change, but among the metal oxides alone it was hardly better than predicting no change. Barriers for electrons failed the same check (1.6 eV off, no better than no change), and oxynitrides, the interface's own dipole and the other properties are unchecked.", "properties": {"barrier for holes": {"bar": "missed, with an error in a change of 0.63 eV, where 0.5 was allowed and predicting no change gives 1.03", "least_change_taken_as_resolved": "0.65 eV"}}, "failed": {"barrier for electrons": "an error in a change of 1.63 eV, against a bar of 0.50 and 1.60 for predicting no change"}}, "known_limit": "Against 12 measured cases on GaN and SiC, ten of this method's conduction edges were within about 0.8 eV, as often high as low. MgO's was about 3 eV too low, and that of an oxide of Al and Ti 1.5 eV too high. So a change in the barrier for electrons between insulators was no better than predicting none.", "caveats": ["By our own rule, a cell is partly crystallised if its cations' strongest Bragg peak is over half a perfect crystal's. Glassy ones have 0.15 to 0.4 of it, and some lie between.", "The hybrid's gaps of these glasses can miss those of real films by about 2 eV either way. Silica's is 9.9 eV against a measured 8.9 (Afanas'ev and Stesmans, 2000), and MgO's barriers on GaN are 2.3 eV for holes and 0.1 for electrons, against a measured 1.2 and 2.8 (Supardan and colleagues, 2019)."], "quench_ps": 14.4, "partly_crystallised": false, "density_g_cm3": 3.284, "optical_permittivity_zz": 4.012, "gap_ev": {"r2scan": 3.309, "hse06": 4.448, "dielectric_dependent_pbe0": 5.21, "dielectric_dependent_pbe0_with_vibrations": 5.158}, "cations": {"Al": {"anions_around": 4.524, "median_bond_angstrom": 1.807}, "Ti": {"anions_around": 5.286, "median_bond_angstrom": 1.958}}, "largest_force_left_ev_angstrom": 0.037, "structure_from_learned_potential": {"lattice_angstrom": [[11.051, 0.0, 0.0], [0.0, 11.051, 0.0], [0.0, 0.0, 11.051]], "sites_fractional": [["Al", 0.0446, 0.125, 0.5038], ["O", 0.8908, 0.6209, 0.3409], ["Ti", 0.0313, 0.5837, 0.0306], ["O", 0.1271, 0.3881, 0.3145], ["Ti", 0.6671, 0.1646, 0.0522], ["Al", 0.0557, 0.0111, 0.2441], ["Al", 0.4243, 0.3245, 0.4216], ["O", 0.695, 0.0049, 0.8128], ["O", 0.7978, 0.7723, 0.8997], ["N", 0.7074, 0.5379, 0.1471], ["O", 0.0013, 0.0127, 0.9496], ["Ti", 0.6626, 0.1454, 0.5324], ["Ti", 0.3529, 0.2308, 0.9457], ["O", 0.5777, 0.4465, 0.6911], ["O", 0.0457, 0.7401, 0.9365], ["O", 0.1813, 0.1936, 0.879], ["O", 0.881, 0.7876, 0.5053], ["Ti", 0.4189, 0.1096, 0.22], ["O", 0.3135, 0.7961, 0.0787], ["Al", 0.5141, 0.8212, 0.6257], ["O", 0.91, 0.6683, 0.1236], ["O", 0.0776, 0.1744, 0.1495], ["Al", 0.4402, 0.85, 0.3238], ["Al", 0.9262, 0.7077, 0.8231], ["O", 0.6924, 0.9915, 0.0444], ["O", 0.2858, 0.0247, 0.5727], ["O", 0.3696, 0.3802, 0.8509], ["O", 0.8333, 0.3707, 0.3272], ["O", 0.3006, 0.6362, 0.4838], ["O", 0.1369, 0.8434, 0.5391], ["Ti", 0.128, 0.0894, 0.0096], ["Ti", 0.5411, 0.08, 0.7942], ["O", 0.1779, 0.6193, 0.7226], ["O", 0.3583, 0.7992, 0.669], ["O", 0.9024, 0.5598, 0.917], ["Al", 0.983, 0.8708, 0.59], ["Al", 0.0681, 0.8867, 0.8791], ["O", 0.9412, 0.0093, 0.5313], ["Ti", 0.242, 0.0735, 0.7368], ["O", 0.8012, 0.5065, 0.5266], ["N", 0.7637, 0.8574, 0.2846], ["O", 0.1512, 0.9533, 0.1251], ["Ti", 0.2385, 0.7242, 0.6094], ["Al", 0.6629, 0.4345, 0.5564], ["O", 0.5236, 0.1845, 0.9421], ["O", 0.9729, 0.3626, 0.637], ["Al", 0.856, 0.2055, 0.296], ["Al", 0.6572, 0.8893, 0.1637], ["Ti", 0.8077, 0.9685, 0.4056], ["Ti", 0.6609, 0.875, 0.8954], ["O", 0.0625, 0.5593, 0.4968], ["Al", 0.8959, 0.7607, 0.2595], ["N", 0.2221, 0.953, 0.8648], ["O", 0.9116, 0.0527, 0.2845], ["Ti", 0.3445, 0.932, 0.9886], ["Ti", 0.1906, 0.7849, 0.1927], ["Al", 0.8805, 0.3567, 0.4967], ["O", 0.2543, 0.3531, 0.0834], ["Al", 0.1172, 0.3301, 0.1655], ["O", 0.7424, 0.2944, 0.5514], ["O", 0.4888, 0.8703, 0.4737], ["O", 0.5083, 0.1676, 0.4744], ["O", 0.3996, 0.5986, 0.8049], ["O", 0.3482, 0.4657, 0.3633], ["N", 0.3306, 0.0953, 0.0624], ["O", 0.3668, 0.011, 0.3601], ["O", 0.104, 0.1553, 0.6556], ["O", 0.2754, 0.8202, 0.3307], ["N", 0.177, 0.6076, 0.2011], ["O", 0.9315, 0.6222, 0.684], ["O", 0.1494, 0.4098, 0.7623], ["O", 0.129, 0.0534, 0.3834], ["O", 0.5091, 0.9311, 0.2062], ["O", 0.5986, 0.7738, 0.7574], ["Ti", 0.8517, 0.5016, 0.2247], ["O", 0.9866, 0.8466, 0.7459], ["O", 0.7215, 0.3, 0.9544], ["Ti", 0.1891, 0.5277, 0.3575], ["Ti", 0.4545, 0.3173, 0.7134], ["O", 0.504, 0.9865, 0.6589], ["O", 0.5341, 0.6507, 0.5733], ["O", 0.5517, 0.4371, 0.44], ["Ti", 0.4599, 0.588, 0.4353], ["O", 0.4907, 0.9335, 0.9091], ["O", 0.6454, 0.5733, 0.8964], ["O", 0.6315, 0.7526, 0.073], ["O", 0.5007, 0.6875, 0.3022], ["O", 0.1931, 0.5496, 0.9669], ["O", 0.374, 0.3367, 0.5782], ["O", 0.8217, 0.2133, 0.1317], ["Al", 0.2878, 0.5137, 0.0952], ["Al", 0.8975, 0.6314, 0.5035], ["O", 0.9605, 0.2642, 0.8823], ["O", 0.5906, 0.2073, 0.6967], ["Ti", 0.8719, 0.318, 0.0026], ["N", 0.9798, 0.429, 0.1088], ["Al", 0.5572, 0.6241, 0.1557], ["O", 0.3701, 0.2398, 0.2972], ["Al", 0.2289, 0.9454, 0.4383], ["Al", 0.0624, 0.2747, 0.7611], ["Ti", 0.7541, 0.626, 0.0031], ["Al", 0.4373, 0.0259, 0.5125], ["N", 0.3764, 0.1602, 0.7768], ["O", 0.0355, 0.8388, 0.2686], ["O", 0.7353, 0.1326, 0.3783], ["O", 0.4362, 0.5493, 0.0996], ["Al", 0.2628, 0.5115, 0.8263], ["O", 0.9631, 0.2362, 0.431], ["O", 0.5697, 0.1746, 0.178], ["Ti", 0.5493, 0.6038, 0.7631], ["Ti", 0.052, 0.5108, 0.6575], ["O", 0.7032, 0.9883, 0.5394]]}, "structure_after_r2scan": {"lattice_angstrom": [[11.181, 0.194, 0.027], [0.194, 11.168, -0.152], [0.027, -0.152, 10.849]], "sites_fractional": [["Al", 0.0406, 0.1225, 0.5066], ["O", 0.8917, 0.6168, 0.3413], ["Ti", 0.0273, 0.5858, 0.0222], ["O", 0.1248, 0.3937, 0.3123], ["Ti", 0.6649, 0.1594, 0.057], ["Al", 0.0524, 0.9849, 0.257], ["Al", 0.4249, 0.3225, 0.4237], ["O", 0.6924, 0.0009, 0.8107], ["O", 0.7959, 0.7737, 0.8989], ["N", 0.7104, 0.5384, 0.1418], ["O", 0.0041, 0.0179, 0.9515], ["Ti", 0.6632, 0.1536, 0.5319], ["Ti", 0.3462, 0.2329, 0.9516], ["O", 0.5743, 0.4446, 0.6917], ["O", 0.046, 0.7475, 0.9396], ["O", 0.1819, 0.1963, 0.8838], ["O", 0.8881, 0.7906, 0.4983], ["Ti", 0.4178, 0.1063, 0.2231], ["O", 0.3129, 0.7964, 0.0737], ["Al", 0.5093, 0.8194, 0.6276], ["O", 0.9063, 0.667, 0.1218], ["O", 0.0616, 0.1996, 0.1294], ["Al", 0.4416, 0.8464, 0.3222], ["Al", 0.9285, 0.7181, 0.8222], ["O", 0.6891, 0.9865, 0.0459], ["O", 0.2906, 0.0233, 0.5778], ["O", 0.3673, 0.3815, 0.8558], ["O", 0.8374, 0.3697, 0.3227], ["O", 0.3017, 0.6378, 0.4826], ["O", 0.1407, 0.8469, 0.5403], ["Ti", 0.1271, 0.0913, 0.0169], ["Ti", 0.5392, 0.0824, 0.7973], ["O", 0.1778, 0.619, 0.7231], ["O", 0.3572, 0.797, 0.6708], ["O", 0.9102, 0.5712, 0.9039], ["Al", 0.9863, 0.8726, 0.5873], ["Al", 0.0713, 0.8898, 0.8804], ["O", 0.9394, 0.011, 0.5351], ["Ti", 0.243, 0.0781, 0.7412], ["O", 0.7968, 0.5114, 0.5268], ["N", 0.7651, 0.8585, 0.2853], ["O", 0.1505, 0.9587, 0.1329], ["Ti", 0.2377, 0.7251, 0.6125], ["Al", 0.6613, 0.4398, 0.5551], ["O", 0.5219, 0.186, 0.9477], ["O", 0.9755, 0.3711, 0.6329], ["Al", 0.8602, 0.2013, 0.297], ["Al", 0.6563, 0.8856, 0.1639], ["Ti", 0.8072, 0.9716, 0.4063], ["Ti", 0.6585, 0.8755, 0.8925], ["O", 0.0657, 0.5636, 0.4967], ["Al", 0.896, 0.7554, 0.2646], ["N", 0.223, 0.9543, 0.8642], ["O", 0.9148, 0.047, 0.2844], ["Ti", 0.3444, 0.933, 0.9868], ["Ti", 0.1969, 0.7792, 0.1902], ["Al", 0.8787, 0.3597, 0.4956], ["O", 0.2568, 0.3566, 0.0831], ["Al", 0.1146, 0.3433, 0.1578], ["O", 0.7429, 0.3004, 0.5524], ["O", 0.4922, 0.8675, 0.4735], ["O", 0.5079, 0.1666, 0.4753], ["O", 0.397, 0.5956, 0.8056], ["O", 0.3492, 0.4619, 0.364], ["N", 0.3277, 0.0958, 0.0639], ["O", 0.3681, 0.0102, 0.3628], ["O", 0.1053, 0.158, 0.6549], ["O", 0.2797, 0.8211, 0.3302], ["N", 0.1868, 0.608, 0.2061], ["O", 0.9317, 0.6322, 0.678], ["O", 0.1492, 0.4119, 0.7609], ["O", 0.1274, 0.045, 0.3878], ["O", 0.5075, 0.926, 0.2045], ["O", 0.5946, 0.77, 0.7571], ["Ti", 0.8525, 0.4996, 0.2207], ["O", 0.9894, 0.8503, 0.7459], ["O", 0.7281, 0.2889, 0.96], ["Ti", 0.1907, 0.5276, 0.3599], ["Ti", 0.455, 0.3185, 0.7179], ["O", 0.5025, 0.9832, 0.6628], ["O", 0.5322, 0.6439, 0.5715], ["O", 0.5505, 0.4317, 0.4378], ["Ti", 0.4581, 0.5835, 0.4304], ["O", 0.4898, 0.9367, 0.9104], ["O", 0.6494, 0.5739, 0.8912], ["O", 0.631, 0.7488, 0.0727], ["O", 0.5001, 0.6836, 0.2994], ["O", 0.1926, 0.5513, 0.9683], ["O", 0.3733, 0.34, 0.5823], ["O", 0.8162, 0.1983, 0.137], ["Al", 0.2922, 0.5142, 0.0931], ["Al", 0.8937, 0.6337, 0.5063], ["O", 0.9566, 0.2651, 0.8709], ["O", 0.59, 0.2059, 0.6996], ["Ti", 0.8778, 0.2961, 0.009], ["N", 0.9753, 0.4329, 0.0976], ["Al", 0.5581, 0.6207, 0.1486], ["O", 0.3646, 0.2366, 0.3014], ["Al", 0.2355, 0.9455, 0.4429], ["Al", 0.0624, 0.2819, 0.7567], ["Ti", 0.757, 0.6266, 0.9976], ["Al", 0.442, 0.0257, 0.5149], ["N", 0.3763, 0.1617, 0.7797], ["O", 0.037, 0.8251, 0.2674], ["O", 0.7383, 0.1345, 0.3769], ["O", 0.4386, 0.5469, 0.0938], ["Al", 0.2622, 0.5117, 0.8243], ["O", 0.9602, 0.2326, 0.4325], ["O", 0.5672, 0.1675, 0.186], ["Ti", 0.5453, 0.6025, 0.7622], ["Ti", 0.0529, 0.5152, 0.6574], ["O", 0.7013, 0.997, 0.5402]]}, "run_times": ["r²SCAN and HSE06 on the channel's crystal in our DFT code (4 atoms): 11 s on 16 vCPUs (Intel Xeon).", "melt, quench and vibrations of the glass with PET-MAD, 6 runs (112 atoms): 2,227 to 2,305 s each on 4 vCPUs (AMD EPYC).", "r²SCAN relaxation of the glass in our DFT code, 6 runs (112 atoms): 220 to 938 s each on 16 vCPUs (AMD EPYC).", "levels of the glass in our DFT code, once with HSE06 and twice with dielectric-dependent PBE0, 6 runs (112 atoms): 280 to 652 s each on 16 vCPUs (AMD EPYC).", "melt and quench of the insulator on the channel with PET-MAD, 10 runs (294 atoms): 1,378 to 2,989 s each on 16 vCPUs (AMD EPYC).", "r²SCAN relaxation of the stack in our DFT code, 10 runs (384 atoms): 382 to 1,257 s each on 16 vCPUs (AMD EPYC, Intel Xeon)."]}